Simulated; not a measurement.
{"formula": "Fe2Co", "space_group": "Cmmm", "property": "electric field gradients and quadrupole couplings", "method": {"name": "r²SCAN", "program": "dft", "known_error": "In our tests on 74 crystals, none a known magnet or with a U, 83 quadrupole couplings lay typically 10% from the measured ones, but small ones can be far off, and in four salts with nearly degenerate d orbitals Fe's Mössbauer splittings were mostly 1.6 to 3 times too large."}, "notes": ["The gradients are for atoms at rest. Vzz is the tensor's principal value of largest size. A coupling is the size of eQVzz/h, for the isotope's tabulated quadrupole moment Q (Stone, IAEA, INDC(NDS)-0833, 2021). A site's number counts its element's sites in the structure's order.", "The gradients are those of the magnetic state, whose order, uneven filling of the orbitals or slight distortion can give a site a gradient or an asymmetry that the structure's symmetry forbids. Where it makes a site's atoms differ, the largest is given. An NQR line leaves out the hyperfine field of that order, which would split it.", "The remaining notes are on the crystal's structure and ground state.", "r²SCAN puts the magnetic metals Cr, Fe and Co too low in energy beside many of their compounds, so one that has been made can seem unstable, most of all where that element is among its competing phases.", "r²SCAN can give a metal moments that are too large, or that the real one lacks, and can choose the wrong order."], "caution": "Some of these results are doubtful; see the notes after them.", "structure": {"cell": {"a": 4.015, "b": 8.528, "c": 4.013}, "sites": [["Fe", "2a", 0, 0, 0], ["Fe", "2c", 0.5, 0, 0.5], ["Fe", "4i", 0, 0.3308, 0], ["Co", "4j", 0, 0.167, 0.5]], "relaxed_in": "r²SCAN", "starting_structure": "a calculated one from the Alexandria database"}, "values": {"sites": {"Fe1": {"Vzz_1e21_V_per_m2": 1.52, "asymmetry": 0.5}, "Fe2": {"Vzz_1e21_V_per_m2": -1.87, "asymmetry": 0.21}, "Fe3": {"Vzz_1e21_V_per_m2": 1.61, "asymmetry": 0.16}, "Co": {"Vzz_1e21_V_per_m2": -1.49, "asymmetry": 0.03, "Vzz_axis": "along c", "isotope": "59Co", "quadrupole_coupling_size_MHz": 15.1, "highest_NQR_line_MHz": 3.24}}}, "ground_state": {"method": "r²SCAN", "program": "dft", "energy_above_hull_meV_per_atom": 39, "magnetic_order": "ferromagnetic"}, "notes_on_the_results": {"notes": ["By Löwdin's projections, Co's d orbitals hold 7.74 electrons, and dxy + dx²−y² − (dxz + dyz)/2 − dz² is −0.04, with z along the axis of Vzz. These counts move charge from anions to cations, so they compare only between sites with like neighbours, and to about 0.03 electron. A positive imbalance makes Vzz more positive, but uneven p orbitals, which aren't counted, often outweigh it.", "At Fe1, Fe2 and Fe3, a coarser mesh of k-points may change the gradient by up to a quarter, or by 0.04 × 10²¹ V/m² where it is small.", "The remaining notes are on the crystal's structure and ground state.", "Another structure of this formula, one from Alexandria in space group Cmmm too but with its atoms arranged differently, lies 37 meV per atom below the crystal."]}, "run_times": {"this_property": ["r²SCAN single point with electric field gradients, 2 runs (6 atoms, spin-polarised): 39 s (2,808 k-points) and 2.7 min (5,600 k-points) on 16 vCPUs (AMD EPYC).", "r²SCAN single point (6 atoms, 1,152 k-points, spin-polarised): 86 s on 4 vCPUs (AMD EPYC).", "Together these used 60 vCPU-minutes."]}}